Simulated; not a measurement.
{"material": "amorphous Si₈₄C₉O₇ at 2.411 g/cm³", "family": "covalent amorphous films", "design": {"base": "Si", "second": "O", "second_percent": 7, "third": "C", "third_percent": 9, "fourth": null, "fourth_percent": 0, "packing": 101}, "nominal_atomic_percent": {"C": 9.0, "O": 7.0, "Si": 84.0}, "method": "One cell of this glass, which learned potentials quenched from the melt and DFT then relaxed. One cell's values scatter about the glass's. Springs hindered gas molecules from forming while it was hot, and O from bonding to C or H. The density is an input. So fast a quench leaves far more dangling bonds than a real film has, and the composition may really crystallise or unmix. VASP then calculated the cells in r²SCAN+rVV10 at one k-point, without spin. A cell counts as relaxed if no force is over 0.15 eV/Å. A learned potential proposes how the ions follow a strain or a field, and directions in which it slides are pinned. That can leave one cell's modulus a fifth too high. The moduli are Voigt's averages, an upper bound. Neighbours are counted within 0.4 Å of the sum of their covalent radii but not across four-membered rings, and their means are over the atoms other than hydrogen. The mean bond length averages each kind of bond's median, and leaves out bonds to hydrogen. The formation energy is from the elements' crystals and molecules, whose runs had their own cutoff and k-meshes, with no correction. The electrons' responses are plain r²SCAN's. The spectrum is of independent electrons on a finer mesh, with the empty bands raised by HSE06's shift. The index is at 633 nm, from ε∞ in a finite field, with that spectrum's dispersion. A defect's absorption can pull a cell's index below √ε∞.", "check_against_measurements": {"summary": "Against measurements on deposited films, at their measured densities, this method's mean error, and its root-mean-square error in a change, were: Young's modulus 15% high and 31% (9 cases, and 4 with no value); index 31% high and 76% (10 cases, and 7 with no value); dielectric constant κ 4% low and 23% (13 cases, and 1 with no value). Over amorphous materials of all sorts, they were 1% high and 2% for 50 bond lengths, and 1% high and 13% for 53 coordination numbers. The index did no better than predicting no change. No formation energy or thermal conductivity was compared.", "properties": {"Young's modulus": {"bar": "missed, with an error in a change of 31%, against a bar of 22% and 143% for predicting no change", "least_change_taken_as_resolved": "37%"}, "dielectric constant κ": {"bar": "missed, with an error in a change of 23%, against a bar of 15% and 40% for predicting no change", "least_change_taken_as_resolved": "27%"}, "mean bond length": {"bar": "missed, with an error in a change of 2.7% among films, against a bar of 2% and 22% for predicting no change", "least_change_taken_as_resolved": "4%"}, "mean coordination number": {"bar": "missed, with an error in a change of 13% (15% among films), against a bar of 10% and 69% for predicting no change", "least_change_taken_as_resolved": "17%"}}, "failed": {"refractive index": "an error in a change of 76%, against a bar of 3.5% and 18% for predicting no change"}}, "atoms_in_the_cell": {"C": 9, "O": 7, "Si": 84}, "density_g_per_cm3": 2.411, "youngs_modulus_gpa": 130.17, "mean_coordination": 3.8, "mean_bond_length_angstrom": 2.235, "formation_energy_ev_per_atom": -0.039, "pressure_gpa": -1.884, "bulk_modulus_gpa": 80.932, "shear_modulus_gpa": 52.831, "failures": [], "structure_from_the_learned_potential": {"cubic_cell_side_angstrom": 12.111, "positions_angstrom": {"C": [[2.673, 5.465, 0.552], [4.725, 7.599, 1.557], [1.097, 9.511, 10.096], [3.644, 7.676, 10.421], [10.818, 11.561, 9.975], [11.906, 2.083, 11.082], [1.817, 8.598, 0.869], [11.862, 3.632, 3.859], [1.853, 7.847, 7.585]], "O": [[0.734, 11.214, 7.776], [0.87, 11.471, 0.14], [3.19, 10.657, 11.512], [10.895, 0.716, 7.359], [3.42, 10.188, 8.522], [1.474, 0.205, 9.927], [2.353, 1.608, 12.055]], "Si": [[4.784, 11.018, 4.296], [5.855, 5.328, 8.726], [9.665, 9.988, 1.031], [3.645, 1.736, 8.915], [0.355, 9.504, 4.238], [10.236, 9.525, 7.294], [10.293, 0.566, 3.569], [2.585, 8.871, 9.122], [7.326, 0.982, 5.988], [8.951, 4.16, 2.446], [3.738, 5.956, 9.565], [0.416, 4.944, 4.879], [6.885, 6.067, 10.773], [2.501, 6.018, 4.124], [0.859, 5.415, 12.08], [5.597, 9.036, 0.643], [8.008, 6.094, 3.317], [3.957, 5.415, 6.012], [10.481, 0.901, 11.205], [10.331, 0.036, 1.299], [11.876, 3.059, 9.361], [9.663, 3.461, 8.042], [3.206, 7.332, 0.308], [7.467, 3.007, 1.025], [0.481, 11.117, 9.393], [1.811, 1.016, 3.464], [9.802, 4.402, 0.369], [8.729, 2.965, 5.838], [5.539, 8.045, 10.591], [5.357, 4.928, 4.19], [10.959, 8.582, 2.496], [8.327, 1.795, 11.28], [5.864, 6.167, 2.162], [11.735, 8.436, 10.645], [9.632, 7.576, 4.116], [5.612, 3.047, 8.341], [3.121, 11.336, 2.673], [4.24, 10.996, 0.646], [2.114, 9.259, 2.666], [9.036, 8.703, 9.168], [0.174, 11.879, 4.569], [11.869, 3.341, 0.391], [6.013, 4.727, 0.329], [1.521, 2.308, 7.872], [2.688, 4.477, 2.241], [6.395, 11.23, 9.244], [5.255, 0.879, 0.154], [5.996, 1.622, 2.209], [9.594, 5.791, 7.631], [7.391, 10.407, 1.133], [9.105, 6.363, 11.505], [7.901, 0.423, 8.14], [3.672, 2.205, 11.195], [6.733, 9.007, 8.772], [7.081, 11.895, 11.401], [7.306, 6.227, 7.075], [10.405, 6.73, 9.631], [0.248, 5.337, 9.781], [4.293, 11.627, 8.27], [0.812, 3.0, 2.519], [3.846, 4.534, 11.494], [7.768, 2.518, 9.126], [0.18, 8.359, 6.512], [10.036, 11.692, 8.237], [7.422, 4.854, 5.241], [0.167, 7.619, 0.699], [10.057, 10.005, 10.806], [6.755, 8.438, 6.469], [3.046, 7.576, 6.133], [4.865, 0.513, 6.012], [4.407, 3.069, 3.227], [2.054, 4.058, 6.391], [1.826, 5.966, 8.151], [3.836, 7.845, 3.223], [10.202, 2.893, 3.973], [11.0, 6.488, 5.807], [6.693, 11.608, 3.027], [1.702, 10.062, 11.789], [1.127, 0.801, 11.407], [8.729, 9.363, 5.462], [3.247, 2.099, 5.023], [4.799, 8.813, 5.148], [0.335, 0.441, 6.852], [8.42, 11.571, 4.547]]}}, "structure_relaxed_by_dft": {"cubic_cell_side_angstrom": 12.111, "positions_angstrom": {"C": [[2.672, 5.477, 0.59], [4.748, 7.611, 1.536], [1.077, 9.495, 10.09], [3.643, 7.677, 10.431], [10.789, 11.563, 9.962], [11.917, 2.075, 11.082], [1.797, 8.591, 0.877], [11.863, 3.627, 3.876], [1.877, 7.828, 7.566]], "O": [[0.723, 11.226, 7.769], [0.855, 11.457, 0.144], [3.179, 10.643, 11.504], [10.883, 0.745, 7.331], [3.43, 10.189, 8.535], [1.488, 0.189, 9.932], [2.357, 1.582, 12.086]], "Si": [[4.767, 11.003, 4.29], [5.878, 5.325, 8.787], [9.664, 10.0, 1.003], [3.645, 1.738, 8.919], [0.347, 9.51, 4.214], [10.256, 9.551, 7.261], [10.274, 0.568, 3.58], [2.589, 8.861, 9.143], [7.295, 1.003, 5.974], [8.978, 4.165, 2.452], [3.744, 5.945, 9.591], [0.398, 4.947, 4.897], [6.893, 6.077, 10.819], [2.482, 6.064, 4.14], [0.852, 5.396, 0.012], [5.605, 9.062, 0.62], [8.014, 6.109, 3.309], [3.997, 5.347, 6.027], [10.473, 0.907, 11.209], [10.387, 0.041, 1.3], [11.881, 3.04, 9.355], [9.646, 3.476, 8.044], [3.208, 7.339, 0.311], [7.45, 3.005, 1.103], [0.477, 11.109, 9.396], [1.836, 1.019, 3.452], [9.762, 4.355, 0.336], [8.702, 2.982, 5.828], [5.543, 8.047, 10.594], [5.355, 4.931, 4.166], [10.948, 8.588, 2.478], [8.35, 1.857, 11.317], [5.886, 6.177, 2.151], [11.715, 8.415, 10.638], [9.62, 7.579, 4.091], [5.616, 3.065, 8.227], [3.12, 11.335, 2.659], [4.227, 10.991, 0.639], [2.118, 9.262, 2.674], [9.05, 8.688, 9.1], [0.182, 11.879, 4.533], [11.852, 3.322, 0.403], [6.013, 4.713, 0.342], [1.53, 2.312, 7.834], [2.696, 4.485, 2.281], [6.43, 11.248, 9.269], [5.228, 0.891, 0.155], [5.954, 1.6, 2.228], [9.594, 5.821, 7.595], [7.391, 10.439, 1.129], [9.127, 6.398, 11.539], [7.897, 0.45, 8.123], [3.648, 2.21, 11.208], [6.724, 9.01, 8.767], [7.069, 11.961, 11.417], [7.285, 6.233, 7.092], [10.446, 6.674, 9.626], [0.317, 5.296, 9.795], [4.31, 11.615, 8.29], [0.816, 2.999, 2.527], [3.843, 4.527, 11.52], [7.756, 2.534, 9.134], [0.181, 8.376, 6.501], [10.024, 11.719, 8.213], [7.415, 4.877, 5.234], [0.143, 7.603, 0.695], [10.037, 9.983, 10.778], [6.76, 8.442, 6.462], [3.132, 7.514, 6.155], [4.866, 0.49, 6.014], [4.406, 3.052, 3.275], [2.025, 4.097, 6.414], [1.852, 5.942, 8.141], [3.849, 7.85, 3.2], [10.203, 2.88, 3.985], [10.992, 6.516, 5.783], [6.68, 11.602, 3.043], [1.692, 10.044, 11.786], [1.127, 0.791, 11.411], [8.732, 9.371, 5.446], [3.238, 2.07, 5.059], [4.815, 8.793, 5.113], [0.326, 0.442, 6.827], [8.414, 11.569, 4.558]]}}, "run_times": ["melt and quenches on learned NEPs in LAMMPS, and an anneal on PET-MAD-S 1.6, 6 runs (100 atoms): 2,726 to 3,216 s each on 4 vCPUs (AMD EPYC, Intel Xeon).", "r²SCAN+rVV10 relaxation in VASP, 6 runs (100 atoms): 353 to 1,513 s each on 16 vCPUs (AMD EPYC, Intel Xeon).", "r²SCAN response to a field in VASP, 4 runs (100 atoms): 1,757 to 3,389 s each on 16 vCPUs (AMD EPYC).", "r²SCAN+rVV10 force constants in VASP, 4 runs (100 atoms): 1,008 to 1,444 s each on 16 vCPUs (AMD EPYC, Intel Xeon).", "r²SCAN+rVV10 elastic constants in VASP, 6 runs (100 atoms): 714 to 1,817 s each on 16 vCPUs (AMD EPYC, Intel Xeon).", "HSE06 levels in VASP, 4 runs (100 atoms): 86 to 192 s each on 16 vCPUs (AMD EPYC, Intel Xeon).", "r²SCAN optical spectrum in VASP, 4 runs (100 atoms): 463 to 818 s each on 16 vCPUs (AMD EPYC, Intel Xeon)."]}